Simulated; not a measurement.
{"formula": "TaNiIr2", "space_group": "P4/mmm", "property": "magnetic ordering temperature, exchange couplings and magnons", "method": {"name": "r²SCAN linear response, with a classical Monte Carlo", "program": "The DFT code and UppASD 6.0.2"}, "notes": ["The spins are turned slightly, with all the electrons free to relax, and the energy is mapped on E = −Σ J e·e over pairs of unit vectors, so a positive J favours parallel spins.", "The Curie–Weiss temperature is much rougher than an ordering temperature, and can have the wrong sign where couplings compete.", "A coupling's neighbours are the number of such pairs that an atom of its first site has, on average.", "The values leave out spin–orbit coupling.", "The remaining notes are on the crystal's structure and ground state.", "r²SCAN can give a metal moments that are too large, or that the real one lacks, and can choose the wrong order."], "caution": "Some of these results are doubtful; see the notes after them.", "values": {"curie_temperature_K": 248, "mean_field_temperature_K": 283, "curie_weiss_temperature_K": 283, "model_keeps_the_order": true, "magnon_bandwidth_meV": 272, "mean_spins_with_what_they_induce_μB": {"Ni": 0.71}, "chief_couplings": [{"pair": "Ni–Ni", "distance_Å": 3.71, "neighbours": 2, "J_meV": -0.39}, {"pair": "Ni–Ni", "distance_Å": 3.89, "neighbours": 4, "J_meV": 4.7}, {"pair": "Ni–Ni", "distance_Å": 5.38, "neighbours": 8, "J_meV": 2.36}, {"pair": "Ni–Ni", "distance_Å": 5.51, "neighbours": 4, "J_meV": 4.86}, {"pair": "Ni–Ni", "distance_Å": 6.64, "neighbours": 8, "J_meV": 1.14}, {"pair": "Ni–Ni", "distance_Å": 7.42, "neighbours": 2, "J_meV": 1.06}, {"pair": "Ni–Ni", "distance_Å": 7.79, "neighbours": 4, "J_meV": 0.48}]}, "structure": {"cell": {"a": 3.893, "c": 3.709}, "sites": [["Ta", "1a", 0, 0, 0], ["Ni", "1c", 0.5, 0.5, 0], ["Ir", "2e", 0, 0.5, 0.5]], "relaxed_in": "r²SCAN", "starting_structure": "a calculated one from the Alexandria database"}, "ground_state": {"method": "r²SCAN", "program": "dft", "energy_above_hull_meV_per_atom": 38, "magnetic_order": "ferromagnetic"}, "notes_on_the_results": {"notes": ["In this calculation it is a metal. The moment on Ir (0.17 μB) counts as induced, and not as a spin. Induced moments are by Hirshfeld's partitioning.", "All of one atom's couplings add up to: Ni +73.3 meV. The model fades them out between 12 and 24 Å, and each sum is of the faded ones, though the chief couplings are given whole.", "In the model this order is stable against every small turn, so no spiral, canting or other order lies lower.", "Moments this small change their size as they turn, which the model leaves out, so the temperatures may be wrong by a factor of two or more.", "The magnons are from linear spin-wave theory without anisotropy, and the stiffness D of ħω = Dq² is 990 meV Å², the geometric mean of three principal values that run from 770 to 1100. That is an exchange stiffness A of 5.0 pJ/m. But the long waves depend too much on distant couplings for that to be given as a value. The higher magnons would be broadened by the electrons' spin flips. The model holds these small moments at a fixed size, so its magnons may be far off.", "The response is on a k-mesh of 1,458 points, with a smearing of 0.1 eV.", "A metal's distant couplings converge slowly. In our test on 142 metals of up to 16 atoms, by the force theorem, a k-mesh 1.5 times as fine, with the couplings faded out by 36 Å, changed the mean-field temperature by a median 1%. It changed those stiffnesses and magnon speeds that we would give as values by a median 3%, and one in ten by over 14%, and it reversed the order's stability against small turns in 9 of the metals."]}, "run_times": {"this_property": ["r²SCAN single point (4 atoms, 250 k-points, spin-polarised, light settings): 7 s on 4 vCPUs (AMD EPYC).", "r²SCAN single point with exchange couplings (4 atoms, 1,458 k-points, spin-polarised): 5.2 min on 4 vCPUs (Intel Xeon).", "UppASD, classical Heisenberg Monte Carlo temperature scan with the model's ground state and spin waves (1 spin and 522 couplings per cell, supercells of some thousands of spins): 6.8 min on 2 vCPUs (AMD EPYC).", "Together these used 35 vCPU-minutes."]}}